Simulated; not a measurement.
{"formula": "BaLuHO2", "space_group": "P3_221", "property": "relaxed structure and formation energy", "method": {"name": "r²SCAN", "program": "dft", "known_error": "On oxides and halides in our tests, it missed measured formation enthalpies by 0.07 eV per atom and volumes by 1% on average. Its competing phases and elements may have used any of our builds. Put on one zero, their energies agreed within 0.13 meV per atom in nine of ten, but about one magnetic run in fifty ended in another state."}, "notes": ["A learned potential took the relaxation's first steps, and DFT finished it. No distortion of lower symmetry was looked for, except any that an order of spins or orbitals brings, so the crystal may be unstable against one.", "The hull is built from a list of measured and predicted phases of these elements, in the same method. Most of those were relaxed by a learned potential and then loosely by DFT, which in a few left the potential's cell as it was.", "The formation energy leaves out zero-point energy, which matters with so much hydrogen.", "The formation energy is relative to bcc Ba, hcp Lu (ferromagnetic in r²SCAN, unlike the real metal; the moments lower that metal by about 25 meV per Lu atom), O₂ molecules and H₂ molecules.", "Our list of phases has no other structure of this formula, so none was compared.", "The gap in r²SCAN is typically 20 to 30% too narrow, by our tests."], "structure": {"cell": {"a": 6.078, "c": 7.394}, "sites": [["Ba", "3a", 0.3386, 0, "2/3"], ["Lu", "3b", 0.3523, 0, "1/6"], ["O", "6c", 0.1242, 0.6354, 0.0335], ["H", "3a", 0.877, 0, "2/3"]], "relaxed_in": "r²SCAN", "before_relaxation": {"source": "a guess, made by putting other elements into another crystal's structure, and relaxing or resizing it with learned potentials", "space_group": "P3_221", "cell": {"a": 6.072, "c": 7.376}, "sites": [["Ba", "3a", 0.3357, 0, "2/3"], ["Lu", "3b", 0.3524, 0, "1/6"], ["O", "6c", 0.1217, 0.6339, 0.0347], ["H", "3a", 0.8769, 0, "2/3"]]}}, "values": {"formation_energy_eV_per_atom": -2.695, "energy_above_hull_meV_per_atom": 0, "cohesive_energy_eV_per_atom": 5.57, "band_gap_eV": 4.35, "gap_is_direct": false, "least_direct_gap_eV": 4.49, "density_g_per_cm3": 7.27, "volume_Å3_per_atom": 15.77, "magnetic_order": "none", "dimensions_of_bonding": 3, "is_polar": false, "nearest_neighbours_Å": {"Lu–O": 2.1, "Lu–H": 2.25, "Ba–O": 2.72}, "neighbours": {"Ba": "8 O at 2.72 to 3.33 Å and 4 H (1 at 2.81, 2 at 3.05 and 1 at 3.27 Å) [distorted BaO₈H₄ cuboctahedron]", "Lu": "4 O (2 at 2.10 and 2 at 2.17 Å) and 2 H at 2.25 Å [LuO₄H₂ octahedron, uneven bonds, angles 76 to 101°]", "O": "2 Lu at 2.10 and 2.17 Å (160° apart) and 4 Ba at 2.72 to 3.33 Å", "H": "2 Lu at 2.25 Å (163° apart) and 4 Ba (1 at 2.81, 2 at 3.05 and 1 at 3.27 Å)"}, "shortest_distances_of_other_pairs_Å": {"Ba–Lu": 3.63}, "lowest_mixture_of_other_formulas": [{"formula": "BaLu2O4", "space_group": "Pnma", "share_of_atoms": 0.7, "formation_energy_eV_per_atom": -3.576, "structure_is_from": "the Materials Project"}, {"formula": "BaH2", "space_group": "Pnma", "share_of_atoms": 0.3, "formation_energy_eV_per_atom": -0.637, "structure_is_from": "the Materials Project"}], "energy_above_that_mixture_meV_per_atom": 0}, "notes_on_the_results": {"notes": ["Through its 8 O and 4 H, Ba shares faces with 6 Ba and 8 Lu, and corners with 12 Ba. Through its 4 O and 2 H, Lu shares faces with 8 Ba, and corners with 6 Lu (Lu–O/H–Lu 160 to 163°).", "The relaxed crystal is itself among the listed phases, one built by analogy with a form of BaScO₂H.", "No moments survive from a start with parallel spins.", "The band gap is indirect, from H to a point near k = (0.15, 0.02, 0.47). The least direct gap lies at L. Here k is in the reciprocal axes of the conventional cell."]}, "run_times": {"relaxation_and_ground_state": ["The learned potential PET-MAD, first guess at the structure, which DFT may not use (15 atoms): 11 s on 4 vCPUs (AMD EPYC).", "r²SCAN single point, 2 runs (15 atoms): 13 s (36 k-points, spin-polarised) and 13 s (144 k-points) on 4 vCPUs (AMD EPYC).", "r²SCAN relaxation (15 atoms, 36 k-points, 5 steps): 16 s on 4 vCPUs (AMD EPYC).", "r²SCAN single point with band energies, 3 runs (15 atoms, 36 k-points): from 14 s (bands at 19 k-points) to 22 s (bands at 39 k-points) on 4 vCPUs (AMD EPYC), summing to 52 s.", "Together these used 7.0 vCPU-minutes."]}}